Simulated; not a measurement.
{"formula": "AgCuFeF6", "space_group": "C2/c", "property": "lattice thermal conductivity", "of": {"temperature_K": 300}, "method": {"name": "the phonons' Boltzmann equation with three-phonon, four-phonon and isotope scattering but none by spins, and wave-like tunnelling between branches, on forces from r²SCAN+U", "program": "The DFT code, phono3py 4.13 and FourPhonon 1.3, with our own scripts for the force constants", "known_error": "In our test of r²SCAN near 300 K on 7 crystals with such strongly damped phonons, it was typically a factor of 1.4 from the measured value, and mostly too low. None of those was a metal or a magnet, or held hydrogen."}, "notes": ["The crystal is taken as perfectly ordered, and any mixing of its elements on one kind of site, as in a solid solution, would usually lower the conductivity, and greatly if their masses differ widely.", "The conductivity is a mean over directions, for the perfect lattice as it is at 0 K, whether or not that survives to this temperature.", "The force constants were fitted to the forces in 40 randomly displaced supercells, with Born charges found by perturbation theory with PBEsol+U, on the crystal as relaxed in that, with a U of 7 eV on Cu and 3.5 eV on Fe.", "The forces are those of the antiferromagnetic state that was calculated, at 0 K. Heat that the spins carry is left out, and so is their scattering of phonons. That scattering would lower the lattice's part, above all where the spins are disordered. In our test at 300 K, MnF₂, MnO and MnTe, and NiO and Fe₂O₃ with a U, came out at 0.7 to 1.4 times their measured conductivities, but Cr₂O₃ at 3.4 times.", "The strongest bonds set the cubic forces' share, which says little of a loosely held atom.", "The carriers' medians are weighted by the heat that each mode carries, and that of the free path needn't be the product of the other two. These medians follow whichever modes still carry the heat, so more scattering can raise them.", "Branches are counted from the lowest at each wavevector.", "The phonons' mesh has 350 wavevectors, and a listed mode's share of the heat is that of all its equivalent wavevectors together. The modes nearest Γ also stand for the longer waves that the mesh misses, so their shares, and those of the lowest frequencies, depend on the mesh. The four-phonon rates are sampled at random, so the lifetime and share of a mode that is scattered mostly that way can be far off.", "Tunnelling between branches is in the conductivity, and is left out of the shares of the heat and of the medians.", "An element's sites are numbered in the order in which the structure lists them.", "The heat capacity and the diffusivity too are the vibrations' alone.", "Wavevectors q are in the reciprocal axes of the conventional cell.", "The remaining notes are on the crystal's structure and ground state.", "r²SCAN+U can choose the wrong magnetic order, or give one to a crystal that really has none."], "caution": "Some of these results are doubtful; see the notes after them.", "values": {"conductivity_W_per_m_K": 1.2, "conductivity_by_axis_W_per_m_K": {"a": 1.3, "b": 1.4, "c": 0.77}, "principal_conductivities_W_per_m_K": [0.74, 1.4, 1.4], "isotopically_pure_conductivity_W_per_m_K": 1.2, "conductivity_in_100_nm_grains_W_per_m_K": 1.1, "conductivity_by_axis_within_one_100_nm_grain_W_per_m_K": {"a": 1.2, "b": 1.3, "c": 0.72}, "frequency_below_which_heat_is_carried_in_100_nm_grains_cm-1": {"50%": 47, "90%": 195}, "percent_of_heat_by_the_lowest_three_branches_in_100_nm_grains": 53, "lattice_thermal_diffusivity_mm2_per_s": 0.45, "isochoric_heat_capacity_MJ_per_m3_K": 2.6, "heat_carriers": {"median_free_path_nm": 4.2, "median_speed_km_per_s": 1.5, "median_lifetime_ps": 2.8, "percent_of_heat_capacity_that_carries_half_the_heat": 1.9}, "frequency_below_which_heat_is_carried_cm-1": {"50%": 43, "90%": 185}, "percent_of_heat_by_frequency_cm-1": {"0 to 50": 58, "50 to 100": 22, "100 to 150": 7, "150 to 200": 5, "200 to 250": 3, "250 to 300": 1, "over 300": 5}, "percent_of_heat_by_branch": {"1": 16, "2": 23, "3": 17, "4": 9, "5": 6, "6": 3, "7 to 54": 26}, "modes_that_carry_the_most_heat": [{"branch": 3, "at": "q = (0, 1/5, 0)", "equivalent_wavevectors": 2, "frequency_cm-1": 35, "speed_km_per_s": 4.5, "lifetime_ps": 8.3, "percent_of_heat": 3.6}, {"branch": 2, "at": "q = (1/7, 0, 0)", "equivalent_wavevectors": 2, "frequency_cm-1": 17, "speed_km_per_s": 2.0, "lifetime_ps": 31, "percent_of_heat": 3.4}, {"branch": 3, "at": "q = (1/7, 0, 0)", "equivalent_wavevectors": 2, "frequency_cm-1": 37, "speed_km_per_s": 4.0, "lifetime_ps": 5.1, "percent_of_heat": 2.2}, {"branch": 3, "at": "q = (0, 0, 1/5)", "equivalent_wavevectors": 2, "frequency_cm-1": 20, "speed_km_per_s": 2.9, "lifetime_ps": 13, "percent_of_heat": 2.1}, {"branch": 2, "at": "q = (0, 1/5, 1/5)", "equivalent_wavevectors": 4, "frequency_cm-1": 18, "speed_km_per_s": 2.1, "lifetime_ps": 11, "percent_of_heat": 1.8}, {"branch": 1, "at": "q = (0, 1/5, 1/5)", "equivalent_wavevectors": 4, "frequency_cm-1": 17, "speed_km_per_s": 1.8, "lifetime_ps": 13, "percent_of_heat": 1.6}, {"branch": 2, "at": "q = (1/7, 1/5, −1/5)", "equivalent_wavevectors": 4, "frequency_cm-1": 25, "speed_km_per_s": 2.1, "lifetime_ps": 8.7, "percent_of_heat": 1.4}, {"branch": 2, "at": "q = (1/7, 1/5, 0)", "equivalent_wavevectors": 4, "frequency_cm-1": 26, "speed_km_per_s": 2.3, "lifetime_ps": 5.7, "percent_of_heat": 1.2}], "heat_capacity_weighted_anharmonic_linewidth_percent_of_frequency": 5.9, "cubic_forces_at_classical_thermal_displacements_percent_of_harmonic": 23, "four_phonon_percent_of_heat_carrying_phonons_scattering": 18, "tunnelling_percent_of_conductivity": 34}, "structure": {"cell": {"a": 5.482, "b": 8.914, "c": 10.154, "beta": 91.49}, "sites": [["Ag", "4a", 0, 0, 0], ["Cu", "4e", 0, 0.3313, 0.25], ["Fe", "4e", 0, 0.6687, 0.25], ["F", "8f", 0.1275, 0.4955, 0.3538], ["F", "8f", 0.1527, 0.192, 0.8663], ["F", "8f", 0.1896, 0.181, 0.3444]], "relaxed_in": "r²SCAN+U (U = 2.5 eV on Fe)", "starting_structure": "a calculated one from the Alexandria database"}, "ground_state": {"method": "r²SCAN+U", "program": "dft", "energy_above_hull_meV_per_atom": 41, "magnetic_order": "antiferromagnetic"}, "notes_on_the_results": {"notes": ["The direction of the lowest principal value lies 11° from c.", "The conductivity would be 16% higher without four-phonon scattering, and unchanged in the relaxation-time approximation.", "Our own correction for the longest sound waves, which phono3py's mesh samples poorly, gives 8% of the conductivity.", "The grains' walls are taken to scatter every phonon. The conductivity in grains includes 0.40 W/(m K) of tunnelling, which was calculated again with the walls' scattering added to the modes' widths. The values by axis within one grain include tunnelling.", "Tunnelling isn't calculated again for the mean values without four-phonon scattering and with one isotope of each element, but is held at 0.39 W/(m K).", "By the fitted force constants, the lowest optical mode at Γ is 48 cm⁻¹, moving the atoms mostly along a, with 47% of its kinetic energy on F (17% on F3 and 16% on F1), 30% on Cu and 23% on Fe; and the lowest mode of the waves that double the cell, at q = (0, 0, 1/2), is 28 cm⁻¹, with 37% of its kinetic energy on F (13% on F2 and 12% on F1), 25% on Ag, 20% on Cu and 18% on Fe. Under 40 cm⁻¹ the fit can be off by tens of cm⁻¹, and can hide a weak instability. A mode can be low because its atoms are heavy, so these shares needn't show which atom is held most loosely.", "At 300 K its phonons are strongly damped. Heat then also shifts their frequencies, which is left out, and can change the value by a third or more.", "A separate calculation of its harmonic spectrum, by frozen waves, found no imaginary mode at its own wavevectors.", "The remaining notes are on the crystal's structure and ground state.", "The crystal's relaxation began in space group P-31c with 18 atoms in the primitive cell, and didn't keep that symmetry.", "The crystal has moments on Cu, which has no U, and in our tests on such compounds the gap in r²SCAN+U was typically a third of HSE06's."]}, "run_times": {"this_property": ["Drawing of randomly displaced supercells: 2 s on 4 vCPUs (Intel Xeon).", "r²SCAN+U single point, 44 runs (spin-polarised): from 71 s (144 atoms, 4 k-points) to 8.8 min (180 atoms, 9 k-points) on 16 vCPUs, summing to 2.0 h.", "PBEsol+U single point, 3 runs (36 atoms, spin-polarised): from 13 s (24 k-points) to 36 s (90 k-points) on 16 vCPUs (AMD EPYC), summing to 64 s.", "PBEsol+U search for the lowest filling of the orbitals (36 atoms, 6 k-points, spin-polarised, light settings): 3.2 min on 4 vCPUs (AMD EPYC).", "PBEsol+U relaxation (36 atoms, 24 k-points, spin-polarised, 6 steps): 34 s on 16 vCPUs (AMD EPYC).", "PBEsol+U single point with band energies, 2 runs (36 atoms, 90 k-points, spin-polarised): 35 s (bands at 33 k-points) and 79 s (bands at 75 k-points) on 16 vCPUs (AMD EPYC).", "PBEsol+U DFPT permittivity and Born charges with their ground state (36 atoms, 54 k-points, further k-points of its own for the field's response, spin-polarised): 3.5 min on 16 vCPUs (AMD EPYC).", "phono3py and FourPhonon, phonon Boltzmann transport with three-phonon scattering and randomly sampled four-phonon processes, after a fit of force constants to given forces (18 atoms, 350 three-phonon q-points): 5.4 min on 16 vCPUs (AMD EPYC).", "Together these used 35 vCPU-hours."]}}